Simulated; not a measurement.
{"material": "A free film of tetragonal (P4₂/nmc) HfO2 with (101) faces, 5 layers of cations thick, at -1.5% biaxial strain, bare", "series": ["A free film of tetragonal (P4₂/nmc) HfO2 with (101) faces, 5 layers of cations thick, bare. What changes is the strain.", "A free film of HfO2 with faces that come from the fluorite cube's {111}, 5 layers of cations thick, at -1.5% biaxial strain, bare. What changes is the phase and its face.", "A free film of a compound in the phase tetragonal (P4₂/nmc) with (101) faces, 5 layers of cations thick, at -1.5% biaxial strain, bare. What changes is the compound."], "method": "Plane-wave PAW DFT in VASP 6.6.1, with static nuclei and a 600 eV cutoff, on a neutral periodic film of Hf20O40 with 14 Å of vacuum and a dipole correction. It was cut from the crystal's r²SCAN+rVV10 structure (indexed on a cell of 3.565, 3.565 and 5.157 Å at 90.0°, 90.0° and 90.0°), with a face of 7.024 × 7.104 Å at 60.4°. Energies are on a 1×2 k-mesh that is shifted off Γ. Levels are on a 2×2 one with Γ, which can miss a band's edge, and so are HSE06's energies, as differences from r²SCAN+rVV10's. One-shot HSE06 is HSE06's energy and levels on r²SCAN+rVV10's orbitals, without self-consistency. There is no vibrational energy, substrate or electrode. The learned potential PET-MAD, with an electrostatic term of ours, relaxed 239 arrangements of a face on 1 cut between the layers of cations, with the inside held, and then 10 whole films. It also relaxed 6 starts made from the forms that like films take at another thickness or strain, in a smaller cell or in a like compound. With steps from PET-MAD, r²SCAN+rVV10 relaxed 1 structure. No larger cell was searched, and no other phase unless this film or a like one fell into it. Every atom was free, with no symmetry. The other functionals' values are single points on that structure and on its crystal's. By our own marks, a film keeps its phase if at most a twentieth of its middle layers' bonds break, as few are new, and as vectors they lie within 0.3 Å of the crystal's on average, and keep 40% of the differences between their lengths. A bond that moves by over 1.2 Å counts as broken.", "known_errors": ["r²SCAN+rVV10's bare surface energies, as means over Wulff shapes, against 17 measured on oxides, nearly all by calorimetry on powders: 28% off on average (our mark is 25%), and 7 are too large in size; the changes between them are 79% off (mark 50%), and 37 of 49 go the right way. This missed our marks. The measurements disagree too: monoclinic ZrO2 has 3.45 J/m² by its heat of solution (Radha et al., 2009), and 1.93 by that of adsorbing water (Drazin and Castro, 2015).", "r²SCAN+rVV10's shifts of the outer atoms, against 18 from diffraction on TiO2, Al2O3, MgO and ZnO: 64% off on average (our mark is 40%), and 12 are too large in size; 16 of 18 have the right sign. This missed our marks.", "The crystals' ionisation energies in HSE06, one-shot or self-consistent, against 9 from photoemission on oxides and GaN: 7% off on average (our mark is 10%), and 3 are too large in size; the changes between them are 71% off (mark 50%), and 24 of 27 go the right way. This missed our marks.", "A search with twice the effort, from another seed, found a lower form, by over 0.02 J/m², in 0 of 40 bare films that keep their phase. The largest gain was 0.00 J/m², or 0% of their mean surface energy.", "The records give the forms so found, but a film with no such start may have missed as much.", "In PBEsol, Quantum ESPRESSO's energies for each area differ from VASP's by 1.1% on average, in 82 of our bare films.", "On average over the 348 of our bare HfO2 films that had both, one-shot HSE06 differs from self-consistent HSE06 by 0.3% in the energy for each area, +0.05 eV (+0.6%) in the ionisation energy and +0.13 eV (+2.5%) in the gap.", "Another code, our DFT code, with its own PAW files, puts the polar, antipolar and tetragonal crystals' r²SCAN+rVV10 energies over the monoclinic's within 2.1 meV per cation of VASP's, and within 3.5%."], "thickness_at_the_crystal's_density_nm": 1.51, "r²SCAN+rVV10_phase": "Of the 64 bonds that its middle has as cut, it has broken 0, and it has made 0 new. As vectors they lie 0.07 Å from the crystal's, and have 77% of the differences between their lengths. The coordination there is 7.1. So it keeps its phase.", "energies": {"about": "The film's energy over that of its crystal under the same strain, for the area of its two faces, so it's their mean.", "surface_energy_J_per_m2": {"r²SCAN+rVV10": 1.439, "r²SCAN": 1.208, "PBEsol": 1.127, "LDA": 1.333, "one-shot HSE06": 1.092, "spread_as_percent_of_the_main_value": 24}, "the_compound's_usual_phase": "monoclinic (P2₁/c)", "the_film's_energy_over_that_phase's_crystal_meV_per_cation": {"r²SCAN+rVV10": 526.4, "r²SCAN": 484.7, "PBEsol": 447.9, "LDA": 477.8, "one-shot HSE06": 458.8}, "its_own_crystal's_part_of_that_meV_per_cation": {"r²SCAN+rVV10": 136.8, "r²SCAN": 157.6, "PBEsol": 142.9, "LDA": 117.0, "one-shot HSE06": 163.1}}, "r²SCAN+rVV10_stress": {"about": "The film's stress beyond its crystal's, as the mean of its two faces. It's positive where a face would shrink, and x is along the cell's first axis.", "surface_stress_N_per_m": {"xx": 5.3, "yy": 4.39, "xy": -0.02}, "the_crystal's_own_GPa": {"xx": -3.64, "yy": -1.5, "xy": 0.0}}, "levels_eV": {"the_top's_vacuum_over_the_bottom's": {"r²SCAN+rVV10": 0.0, "r²SCAN": 0.0, "PBEsol": 0.0, "LDA": 0.0}, "about_the_edges": "Against the vacuum beside each face. The film's own edges are its last filled and first empty levels, wherever in the film they lie. The crystal's edges are those of the bulk, placed by the mean potential at the middle layers' cations, so they leave out surface states and confinement.", "the_film's_own_edges": {"r²SCAN+rVV10": {"top": {"ionisation_energy": 7.32, "electron_affinity": 2.52}, "bottom": {"ionisation_energy": 7.32, "electron_affinity": 2.52}, "gap": 4.8}, "one-shot HSE06": {"top": {"ionisation_energy": 8.07, "electron_affinity": 2.06}, "bottom": {"ionisation_energy": 8.07, "electron_affinity": 2.06}, "gap": 6.01}}, "the_crystal's_edges": {"r²SCAN+rVV10": {"top": {"ionisation_energy": 7.76, "electron_affinity": 2.58}, "bottom": {"ionisation_energy": 7.76, "electron_affinity": 2.58}, "gap": 5.18}, "one-shot HSE06": {"top": {"ionisation_energy": 8.46, "electron_affinity": 2.12}, "bottom": {"ionisation_energy": 8.46, "electron_affinity": 2.12}, "gap": 6.34}}}, "r²SCAN+rVV10_structure": {"about": "Coordinations are Hoppe's effective ones, with their weighted bond lengths. An anion's charge is Bader's, with its hydrogens'. A face's anions are those down to 1.2 Å under its outer layer of cations.", "space_group_within_0.05_A": "P2_1/m", "its_cut_leaves_two_like_faces": true, "the_crystal": {"coordination": 6.7, "bond_A": 2.135, "bader_charge_e": 2.67, "anions": ["8 O on 4 cations at 2.21 Å, -1.34 e"]}, "layers_of_cations_from_the_top": {"coordination": [6.5, 7.3, 7.1, 7.3, 6.5], "bond_A": [2.158, 2.15, 2.149, 2.15, 2.158], "bader_charge_e": [2.67, 2.68, 2.68, 2.68, 2.67]}, "spacings_between_them_A": [2.921, 2.977, 2.977, 2.921], "their_changes_from_the_crystal's_percent": [-3.0, -1.1, -1.1, -3.0], "each_face's_anions_and_any_foreign_ones_inside": {"top": ["4 O on 3 cations at 2.20 Å, -1.34 e", "4 O on 4 cations at 2.18 Å, -1.34 e"], "bottom": ["4 O on 3 cations at 2.20 Å, -1.34 e", "4 O on 4 cations at 2.18 Å, -1.34 e"]}, "cell_A": [[7.024, 0.0, 0.0], [3.512, 6.175, 0.0], [0.0, 0.0, 27.5]], "fractional_positions": {"O": "0.2792 0.9418 0.7463; 0.7793 0.9419 0.7462; 0.7983 0.4035 0.7409; 0.2983 0.4036 0.7409; 0.9438 0.6123 0.6907; 0.4439 0.6125 0.6907; 0.4671 0.0658 0.6834; 0.9673 0.0659 0.6833; 0.6105 0.2788 0.6396; 0.1107 0.2790 0.6395; 0.1356 0.7287 0.6321; 0.6357 0.7288 0.6321; 0.2783 0.9435 0.5853; 0.7783 0.9437 0.5852; 0.8041 0.3917 0.5766; 0.3043 0.3919 0.5765; 0.9447 0.6104 0.5320; 0.4450 0.6105 0.5319; 0.4730 0.0541 0.5228; 0.9731 0.0543 0.5227; 0.6135 0.2731 0.4773; 0.1137 0.2732 0.4773; 0.1416 0.7168 0.4681; 0.6418 0.7170 0.4680; 0.2821 0.9355 0.4234; 0.7824 0.9356 0.4234; 0.8082 0.3837 0.4148; 0.3082 0.3839 0.4147; 0.9507 0.5986 0.3679; 0.4509 0.5987 0.3679; 0.4758 0.0485 0.3605; 0.9759 0.0486 0.3604; 0.6191 0.2615 0.3167; 0.1194 0.2616 0.3167; 0.1426 0.7149 0.3094; 0.6426 0.7152 0.3093; 0.2881 0.9239 0.2591; 0.7882 0.9239 0.2591; 0.8073 0.3856 0.2538; 0.3073 0.3856 0.2537", "Hf": "0.6244 0.2513 0.7154; 0.1244 0.2513 0.7154; 0.6200 0.7602 0.7135; 0.1200 0.7601 0.7135; 0.9578 0.5845 0.6084; 0.4578 0.5845 0.6084; 0.9567 0.0867 0.6081; 0.4568 0.0867 0.6081; 0.2928 0.4146 0.5006; 0.7928 0.4146 0.5006; 0.7938 0.9127 0.4994; 0.2938 0.9127 0.4994; 0.1297 0.2408 0.3919; 0.6298 0.2408 0.3919; 0.1286 0.7430 0.3916; 0.6286 0.7430 0.3916; 0.4664 0.5673 0.2865; 0.9665 0.5673 0.2865; 0.4621 0.0761 0.2846; 0.9621 0.0761 0.2846"}}, "run_times": ["a crystal's r²SCAN+rVV10 relaxation in VASP, with steps from PET-MAD, 2 runs (12 atoms): 264 to 666 s each on 8 vCPUs (AMD EPYC).", "a search of the faces with the learned potential PET-MAD, 2 runs (60 atoms): 218 to 329 s each on 16 vCPUs (AMD EPYC, Intel Xeon).", "a film's r²SCAN+rVV10 relaxation in VASP, with steps from PET-MAD (60 atoms): 833 s on 16 vCPUs (AMD EPYC).", "relaxations with the learned potential PET-MAD (60 atoms): 65 s on 8 vCPUs (AMD EPYC).", "a film's single points in VASP, in r²SCAN+rVV10, r²SCAN, PBEsol and the LDA, with Bader's charges by critic2 (60 atoms): 1,230 s on 16 vCPUs (AMD EPYC).", "a film's one-shot HSE06 single point in VASP, after one in r²SCAN+rVV10 (60 atoms): 1,221 s on 16 vCPUs (AMD EPYC).", "a crystal's single points in VASP, in r²SCAN+rVV10, r²SCAN, PBEsol and the LDA, with Bader's charges by critic2, 3 runs (12 atoms): 192 to 288 s each on 8 vCPUs (AMD EPYC).", "a crystal's one-shot HSE06 single point in VASP, after one in r²SCAN+rVV10, 4 runs (12 atoms): 135 to 234 s each on 8 vCPUs (AMD EPYC).", "a crystal's r²SCAN+rVV10 relaxation in VASP, with steps from PET-MAD (12 atoms): 473 s on 16 vCPUs (AMD EPYC).", "a crystal's single points in VASP, in r²SCAN+rVV10, r²SCAN, PBEsol and the LDA, with Bader's charges by critic2 (12 atoms): 176 s on 16 vCPUs (AMD EPYC)."]}